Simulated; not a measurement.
{"formula": "K2As2Se3S", "space_group": "P1", "property": "orbital make-up of the electronic states", "method": {"name": "r²SCAN+rVV10, with Löwdin's projections of the states", "program": "our DFT code", "known_error": "In our tests on 61 crystals, our DFT code and VASP agreed within 0.05 eV on a centre and 1 point on a share nine times in ten, but another choice of orbitals often changes a share by 10 to 60% of itself, and typically moves a centre by 0.1 eV, or by 0.3 for an early metal's d and 0.7 for a metal's p."}, "notes": ["Our DFT code projects the states on free atoms' orbitals, made orthogonal by Löwdin's method, and our own script averages over energy, so counts and shares are approximate.", "A shell's centre is the mean energy of the middle 80% of its filled states, over all its element's atoms, and its marks are the means around their 10% and 90% points. Its count includes its share of the bonds, so a formally empty shell has one too.", "Energies are from the valence-band top, and states are counted down to −17 eV. A shell may have gaps between its marks, so its centre is a mean and needn't be a level. Weight in a distant band can pull a mark far out, and the centre too.", "The shares of the highest filled and the lowest empty state are means over any states that are degenerate with them. Those within 0.3 eV can differ, since a flatter band nearby can outweigh that state.", "The rest of the states lies in shells that aren't named, such as most elements' outer s, or in no orbital, as between the atoms. Most metals' empty p shells aren't projected on, so their neighbours' counts and shares take in part of that weight.", "These states are calculated without spin–orbit coupling, which would split Se 4p.", "The remaining notes are on the crystal's structure and ground state.", "The gap in r²SCAN+rVV10 is typically 20 to 30% too narrow, by our tests."], "caution": "The crystal's structure or ground state is in some doubt; see the notes after the results.", "structure": {"cell": {"a": 6.261, "b": 6.508, "c": 6.777, "alpha": 114.98, "beta": 101.86, "gamma": 97.65}, "sites": [["K", "1a", 0, 0, 0], ["K", "1a", 0.3648, 0.7229, 0.4339], ["As", "1a", 0.6141, 0.4465, -0.039], ["As", "1a", 0.7888, 0.3263, 0.4605], ["Se", "1a", 0.4254, 0.2761, 0.5396], ["Se", "1a", 0.5134, 0.1013, -0.0042], ["Se", "1a", 0.9811, 0.4596, 0.9047], ["S", "1a", 0.8615, 0.6683, 0.4709]], "relaxed_in": "r²SCAN+rVV10", "starting_structure": "a calculated one from the Open Quantum Materials Database"}, "values": {"filled_shells": {"K 3p": {"electrons_per_atom": 6.0, "centre_eV": -13.15, "lower_mark_eV": -13.3, "upper_mark_eV": -12.9}, "As 4s": {"electrons_per_atom": 1.8, "centre_eV": -10.2, "lower_mark_eV": -14.4, "upper_mark_eV": -3.3}, "As 4p": {"electrons_per_atom": 2.8, "centre_eV": null, "lower_mark_eV": null, "upper_mark_eV": -1.4}, "Se 4p": {"electrons_per_atom": 4.6, "centre_eV": -1.93, "lower_mark_eV": -5.1, "upper_mark_eV": -0.3}, "S 3p": {"electrons_per_atom": 4.8, "centre_eV": -1.82, "lower_mark_eV": -4.8, "upper_mark_eV": -0.4}}, "shares_within_0.3_eV_of_the_valence_band_top_percent": {"Se 4p": 66, "S 3p": 16, "As 4p": 8, "As 4s": 7, "the rest": 3}, "shares_within_0.3_eV_of_the_conduction_band_bottom_percent": {"As 4p": 50, "Se 4p": 29, "S 3p": 5, "As 4s": 4, "the rest": 12}, "shares_of_the_highest_filled_state_percent": {"Se 4p": 65, "S 3p": 17, "As 4p": 9, "As 4s": 8, "the rest": 2}, "shares_of_the_lowest_empty_state_percent": {"As 4p": 49, "Se 4p": 28, "As 4s": 5, "S 3p": 4, "the rest": 14}}, "ground_state": {"method": "r²SCAN+rVV10", "program": "our DFT code", "energy_above_hull_meV_per_atom": 27, "magnetic_order": "none"}, "notes_on_the_results": {"notes": ["Part of As 4p lies far down, among the s bands, which pull its lower mark down to −10.5 eV, and can pull its centre too, which comes out at −3.82 eV, so neither is given as a value.", "The highest energy at which K 3p holds most of the states is −12.83 eV, with no empty range between that and the next filled states.", "The remaining notes are on the crystal's structure and ground state.", "The crystal's relaxation moved far from the starting structure."]}, "run_times": {"this_property": ["Our DFT code, r²SCAN+rVV10 single point with density of states (8 atoms, 5×5×5 k-mesh, 10×10×10 k-mesh for the density of states): 1.8 min on 16 vCPUs (Intel Xeon)."]}}